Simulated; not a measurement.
{"formula": "In2Al4O9", "space_group": "P-3c1", "property": "relaxed structure and formation energy", "method": {"name": "r²SCAN", "program": "dft", "known_error": "On oxides and halides in our tests, it missed measured formation enthalpies by 0.07 eV per atom and volumes by 1% on average. Its competing phases and elements may have used any of our builds. Put on one zero, their energies agreed within 0.13 meV per atom in nine of ten, but about one magnetic run in fifty ended in another state."}, "notes": ["A learned potential took the relaxation's first steps, and DFT finished it. No distortion of lower symmetry was looked for, except any that an order of spins or orbitals brings, so the crystal may be unstable against one.", "The hull is built from a list of measured and predicted phases of these elements, in the same method. Most of those were relaxed by a learned potential and then loosely by DFT, which in a few left the potential's cell as it was.", "A label such as Al1 counts that element's sites, in the structure's order.", "The formation energy is relative to tetragonal In, fcc Al and O₂ molecules.", "Our list of phases has no other structure of this formula, so none was compared.", "The gap in r²SCAN is typically 20 to 30% too narrow, by our tests."], "values": {"formation_energy_eV_per_atom": -2.743, "energy_above_hull_meV_per_atom": 79, "cohesive_energy_eV_per_atom": 5.73, "band_gap_eV": 4.12, "gap_is_direct": false, "least_direct_gap_eV": 4.13, "density_g_per_cm3": 5.42, "volume_Å3_per_atom": 9.83, "magnetic_order": "none", "dimensions_of_bonding": 3, "is_polar": false, "nearest_neighbours_Å": {"Al–O": 1.88, "In–O": 2.08}, "neighbours": {"In": "6 O (3 at 2.08 and 3 at 2.24 Å) [InO₆ octahedron, angles 81 to 106°]", "Al1": "6 O (3 at 1.89 and 3 at 1.95 Å) [AlO₆ octahedron, angles 80 to 100°]", "Al2": "6 O (3 at 1.88 and 3 at 2.05 Å) [AlO₆ octahedron, angles 76 to 101°]", "O1": "2 Al at 1.88 Å (127° apart) and 2 In at 2.24 Å", "O2": "3 Al (1 at 1.89, 1 at 1.95 and 1 at 2.05 Å) and 1 In at 2.08 Å"}, "shortest_distances_of_other_pairs_Å": {"Al–Al": 2.75, "In–Al": 2.96, "In–In": 2.98}, "lowest_mixture_of_other_formulas": [{"formula": "Al2O3", "space_group": "R-3c", "share_of_atoms": 0.667, "formation_energy_eV_per_atom": -3.308, "structure_is_from": "the Materials Project"}, {"formula": "In2O3", "space_group": "Ia-3", "share_of_atoms": 0.333, "formation_energy_eV_per_atom": -1.851, "structure_is_from": "the Materials Project"}], "energy_above_that_mixture_meV_per_atom": 79}, "structure": {"cell": {"a": 5.012, "c": 13.557}, "sites": [["In", "4c", 0, 0, 0.1399], ["Al", "4d", "1/3", "2/3", 0.0159], ["Al", "4d", "1/3", "2/3", 0.3132], ["O", "6f", 0.3343, 0, 0.25], ["O", "12g", 0.0273, 0.3951, 0.9201]], "relaxed_in": "r²SCAN", "before_relaxation": {"source": "a calculated one from the Alexandria database", "space_group": "P-3c1", "cell": {"a": 5.067, "c": 13.705}, "sites": [["In", "4c", 0, 0, 0.1397], ["Al", "4d", "1/3", "2/3", 0.0159], ["Al", "4d", "1/3", "2/3", 0.313], ["O", "6f", 0.3353, 0, 0.25], ["O", "12g", 0.0276, 0.3959, 0.9202]]}}, "notes_on_the_results": {"notes": ["Through its 6 O, In shares a face with 1 In, edges with 3 Al, and corners with 9 Al. Through its 6 O, Al1 shares a face with 1 Al, edges with 3 Al, and corners with 6 In and 3 Al (Al–O–Al 140°). Through its 6 O, Al2 shares a face with 1 Al, edges with 3 In, and corners with 3 In and 6 Al (Al–O–Al 127 to 140°).", "No moments survive from a start with parallel spins.", "The band gap is indirect, from a point near k = (0.12, 0, 0) to Γ. At their nearest, the two edges' k-points lie 0.18 Å⁻¹ apart. The least direct gap lies at Γ. Here k is in the reciprocal axes of the conventional cell."]}, "run_times": {"relaxation_and_ground_state": ["The learned potential PET-MAD, first guess at the structure, which DFT may not use (30 atoms): 15 s on 4 vCPUs (AMD EPYC).", "r²SCAN single point, 2 runs (30 atoms): 7 s (36 k-points, spin-polarised) and 9 s (144 k-points) on 4 vCPUs (AMD EPYC).", "r²SCAN relaxation (30 atoms, 36 k-points, 5 steps): 5 s on 16 vCPUs (AMD EPYC).", "r²SCAN single point with band energies, 2 runs (30 atoms, 36 k-points): 10 s (bands at 19 k-points) and 22 s (bands at 49 k-points) on 4 vCPUs.", "Together these used 5.5 vCPU-minutes."]}}